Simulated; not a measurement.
{"formula": "LaNiAgP2", "space_group": "P4/nmm", "property": "electric field gradients and quadrupole couplings", "method": {"name": "r²SCAN", "program": "our DFT code", "known_error": "In our tests on 74 crystals, 83 quadrupole couplings of various elements lay typically 10% from the measured ones, and within 25% four times in five, though small ones can be far off."}, "notes": ["The gradients are for atoms at rest. Vzz is the tensor's principal value of largest size. A coupling is the size of eQVzz/h, for the isotope's tabulated quadrupole moment Q (Stone, IAEA, INDC(NDS)-0833, 2021). A site's number counts its element's sites in the structure's order.", "The gradient at Ni is less sure than the known error says. In our repeats of gradients over 0.3 × 10²¹ V/m² that passed our other checks, our DFT code's and VASP's sizes differed by over a quarter at 17 of 48 sites of Ni and 12 of 44 of Ir, against 4% of all others."], "caution": "Some of these results are doubtful; see the notes after them.", "structure": {"origin_choice": 2, "cell": {"a": 4.211, "c": 9.892}, "sites": [["La", "2c", 0.25, 0.25, 0.2713], ["Ni", "2c", 0.25, 0.25, 0.5944], ["Ag", "2a", 0.75, 0.25, 0], ["P", "2b", 0.75, 0.25, 0.5], ["P", "2c", 0.25, 0.25, 0.8317]], "relaxed_in": "r²SCAN", "starting_structure": "a guess, made by putting other elements into another crystal's structure, and relaxing or resizing it with learned potentials"}, "values": {"sites": {"La": {"Vzz_1e21_V_per_m2": 2.12, "asymmetry": 0.0, "Vzz_axis": "along c (towards a neighbouring Ni)", "isotope": "139La", "quadrupole_coupling_size_MHz": 10.6, "highest_NQR_line_MHz": 2.26}, "Ni": {"Vzz_1e21_V_per_m2": -1.35, "asymmetry": 0.0, "isotope": "61Ni", "quadrupole_coupling_size_MHz": 5.3, "highest_NQR_line_MHz": 2.65}, "Ag": {"Vzz_1e21_V_per_m2": -0.91, "asymmetry": 0.0}, "P1": {"Vzz_1e21_V_per_m2": -5.58, "asymmetry": 0.0}, "P2": {"Vzz_1e21_V_per_m2": 3.8, "asymmetry": 0.0}}}, "ground_state": {"method": "r²SCAN", "program": "our DFT code", "energy_above_hull_meV_per_atom": 12, "magnetic_order": "none"}, "notes_on_the_results": {"notes": ["At Ni, Ag, P1 and P2, a coarser mesh of k-points may change the gradient by up to a quarter, or by 0.04 × 10²¹ V/m² where it is small."]}, "run_times": {"this_property": ["Our DFT code, r²SCAN single point with electric field gradients, 2 runs (10 atoms): 12 s (1,152 k-points) and 18 s (2,250 k-points) on 16 vCPUs (AMD EPYC)."]}}